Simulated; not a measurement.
{"property": "hyperfine couplings of a paramagnetic defect, as ESR and ENDOR would see them", "host": "α-Al₂O₃", "formula": "Al2O3", "defect": "Zn on a site of Al", "symbol": "Zn_Al", "charge": 0, "spin_S": "1/2", "method": "Every coupling is calculated by DFT, and not measured, in the plane-wave PAW program VASP 6.6.1 (a patched build), with the tensors as in Szász, Hornos, Marsman and Gali (Phys. Rev. B 88, 075202). Each is under its method's name: the screened hybrid HSE06; DD-PBE0, an unscreened hybrid with a share of 1/ε∞ = 0.322 of exact exchange (with ε∞ from r²SCAN in our DFT code); the meta-GGA r²SCAN; or the GGA PBEsol. With less exact exchange a trapped carrier tends to spread further. The cell has 190 sites, on r²SCAN's lattice from our DFT code, with the Γ point alone, a cutoff of 400 eV and the PAW files Al_GW, O and Zn_GW. The starting structure and the spin came from an earlier search over sites, shapes and spins, in r²SCAN and HSE06 in our DFT code. HSE06 relaxed it at that spin, aiming at forces under 0.05 eV/Å. Each method was then made self-consistent at that one structure and spin, from HSE06's orbitals. The contact term includes VASP's perturbative term for the core's polarisation at O, which VASP finds with a GGA's potential in every method. It leaves out the frozen core's polarisation at Al and Zn. The calculation is scalar-relativistic, with no spin–orbit coupling, and so has no g shift and no orbital term. It has no vibrations either. Nuclear spins, moments and abundances are from EasySpin's table, after Stone (IAEA INDC(NDS)-0658 and 0650). For Zn the quadrupole moment is from Stone's later table (INDC(NDS)-0833).", "lab_check": "For nuclei other than transition-metal guests' own, the method passed its check against 73 measured couplings of 45 centres: HSE06's median error in a coupling's size was 7%, with 65 within 30%. DD-PBE0's was 7%, r²SCAN's 10% and PBEsol's 19%. HSE06's median error in 16 measured quadrupole couplings' sizes was 8%, and 58 of 71 centres had the point group of their source's model. Signs weren't checked, and many of the measured values were read from abstracts or from others' tables. Another 8 measured centres have no finished calculation.", "known_error": "In tests in HSE06 on a few centres, the largest coupling of the atom with the most spin changed by up to 7% in a cell twice as large (5 centres, in SiC, AlN, Si₃N₄ and HfO₂), by up to 3% with a higher cutoff and finer grids (9 centres), and by under 1% when relaxed further (10). In the first two of those tests, weaker couplings changed by up to 11% and 6%. All of those were at the Γ point. For five more centres in smaller cells of InGaZnO₄, In₂O₃ and ZnO, three of them at a mean-value point, the higher cutoff and finer grids changed none by over 4%. In narrower gaps the spin reaches further, and the errors are larger: for Se⁺ in Si, in PBEsol, 512 sites on a mesh changed the nearest Si's coupling by about 20%, and a weaker one by over a factor of two. Each PAW file was tested on a few small radicals or free ions, against all-electron X2C in PySCF in the same functional, with the coupling's operator by our own code. Each isotope below has VASP's error in a for the worst test with s-like spin, and for the worst with pure p or d spin, whose a comes from polarisation alone, where there was such a test. Those errors are percentages of the all-electron HSE06 value, and a positive one lies on the side away from zero. With p or d spin, much of r²SCAN's and PBEsol's difference from HSE06 in a is this error in the core's treatment, so b and the atoms' spins compare the functionals more fairly. The field gradients weren't tested in that way. Quadrupole couplings of B, Zn, Ga, Ge and In may be somewhat off. Searching 61 defects again, with three times the random moves, found a lower state at 7 of their 183 stable charges (4%).", "definitions": "Couplings are for H = S·A·I, with the state's whole spin S, and include the sign of the isotope's magnetic moment. The isotropic part a is the contact term. The axial part b is half of the dipolar principal value of largest size, so an axial tensor has a + 2b along its axis and a − b across it. At g = 2, 28.0 MHz splits a line by 1 mT. Vzz is the electric field gradient's principal value of largest size, and η is |Vxx − Vyy|/|Vzz|. In the methods other than HSE06, b and Vzz are from the principal values whose axes lie nearest to HSE06's. An atom's spin is the net spin, in electrons, of all the space that is nearer to it than to any other atom, so a vacancy's is shared among its neighbours. The parts by angular momentum are those within its PAW sphere, which misses much of a diffuse orbital and can take in some of a neighbour's. Places are in Å from the defect's middle. They and the axes are in the Cartesian frame of the primitive cell below. A small v is a vacancy.", "notes": ["In PBEsol a level is partly filled, or a filled one lies above an empty one, so there the state isn't a gapped ground state at this spin.", "The a of Zn is rough here, as it leaves out the core's polarisation. VASP's term for that is 13% of it in HSE06, 12% of it in DD-PBE0, 20% of it in r²SCAN and 33% of it in PBEsol.", "The quadrupole coupling of Al may be somewhat too small, through its PAW file."], "structure_in_HSE06": {"in_words": "One Zn lies on a 6-fold site of Al, with 6 O at 1.92 to 2.12 Å.", "atoms_as_element_x_y_z_spin": ["Zn 0.00 0.00 0.00 0.13", "O -0.78 1.58 0.78 0.17", "O 1.77 -0.12 0.79 0.06", "O -1.00 -1.48 0.79 0.03", "O 0.77 -1.28 -1.45 0.35", "O -1.50 -0.02 -1.48 0.09", "O 0.73 1.32 -1.49 0.04"]}, "spin_on_all_atoms_by_element": {"HSE06": {"Al": -0.01, "O": 0.89, "Zn": 0.13}, "DD-PBE0": {"Al": -0.02, "O": 0.9, "Zn": 0.12}, "r²SCAN": {"Al": -0.01, "O": 0.87, "Zn": 0.14}, "PBEsol": {"Al": 0.0, "O": 0.86, "Zn": 0.14}}, "isotopes": {"⁶⁷Zn": {"I": "5/2", "γ/2π_MHz/T": 2.669, "Q_barn": 0.122, "natural_abundance_percent": 4.1, "tests_on_radicals": {"with s-like spin": {"all_electron_a_in_HSE06_MHz": 577, "VASP's_error_percent": {"HSE06": -2, "r²SCAN": -1, "PBEsol": 0}}, "VASP's_error_in_b_in_HSE06_percent": 3}}, "¹⁷O": {"I": "5/2", "γ/2π_MHz/T": -5.774, "Q_barn": -0.0256, "natural_abundance_percent": 0.038, "tests_on_radicals": {"with s-like spin": {"all_electron_a_in_HSE06_MHz": -275, "VASP's_error_percent": {"HSE06": 3, "r²SCAN": 15, "PBEsol": 6}}, "with pure p spin": {"all_electron_a_in_HSE06_MHz": -58.8, "VASP's_error_percent": {"HSE06": 5, "r²SCAN": 69, "PBEsol": 19}}, "VASP's_error_in_b_in_HSE06_percent": 2}}, "²⁷Al": {"I": "5/2", "γ/2π_MHz/T": 11.103, "Q_barn": 0.1466, "natural_abundance_percent": 100.0, "tests_on_radicals": {"with s-like spin": {"all_electron_a_in_HSE06_MHz": 640, "VASP's_error_percent": {"HSE06": -1, "r²SCAN": -5, "PBEsol": 0}}, "with pure p spin": {"all_electron_a_in_HSE06_MHz": -118, "VASP's_error_percent": {"HSE06": 4, "r²SCAN": 11, "PBEsol": -4}}, "VASP's_error_in_b_in_HSE06_percent": 0}}}, "about_the_shells": "No symmetry was imposed on the runs. The approximate point group has those of the crystal's operations that keep the nearby atoms within 0.07 Å (0.2 Å in a flexible network, if its bonds match), and the main spins and their couplings within 15%, in HSE06 or on a mesh if one was run. Spins and tensors are averaged over it, since the supercell and its k-point often have less symmetry than the defect. Where they split like nuclei by more than that, the group found is too low. A shell is the nuclei of one element that lie about as far from the defect's middle and whose principal values match within about 5% of the largest, by symmetry or by chance. Its values are their mean, and its place, neighbours and axis are those of one of them. Only the defect's own atoms, those with the most spin and the most strongly coupled are given, and none that lies nearly as close to the defect's image in the next cell. The values are for one frozen structure, whose spin can be gathered on fewer atoms than ESR finds. A real centre that hops or tunnels between like distortions shows their average, and one on another of the host's sites may differ.", "approximate_point_group": "C1", "shells": [{"nucleus": "⁶⁷Zn", "count": 1, "role": "the defect's own", "place_Å": "0.00 0.00 0.00", "from_the_nearest_atom_with_the_most_spin_Å": 2.08, "neighbours": "6 O at 1.92 to 2.12 Å", "spin_on_each_atom": {"HSE06": 0.127, "DD-PBE0": 0.122, "r²SCAN": 0.141, "PBEsol": 0.138}, "spin_in_its_sphere_in_HSE06": {"s": -0.016, "p": -0.018, "d": 0.161}, "isotropic_a_MHz": {"HSE06": -63.3, "DD-PBE0": -69.5, "r²SCAN": -47.0, "PBEsol": -27.5}, "axial_b_MHz": {"HSE06": 17.5, "DD-PBE0": 17.3, "r²SCAN": 17.8, "PBEsol": 12.6}, "principal_values_in_HSE06_MHz": [-87.8, -73.7, -28.3], "axis_of_b_in_HSE06": "-0.37 0.73 0.57", "quadrupole_coupling_eQVzz/h_MHz": {"HSE06": 27.9, "DD-PBE0": 28.1, "r²SCAN": 27.8, "PBEsol": 18.6}, "η_in_HSE06": 0.39}, {"nucleus": "¹⁷O", "count": 1, "role": "the one with the most spin in HSE06", "place_Å": "0.77 -1.28 -1.45", "neighbours": "3 Al at 1.89 to 1.99 Å and 1 Zn at 2.08 Å", "spin_on_each_atom": {"HSE06": 0.348, "DD-PBE0": 0.401, "r²SCAN": 0.273, "PBEsol": 0.222}, "spin_in_its_sphere_in_HSE06": {"s": 0.007, "p": 0.3}, "isotropic_a_MHz": {"HSE06": -39.9, "DD-PBE0": -46.5, "r²SCAN": -47.4, "PBEsol": -19.7}, "core's_part_of_a_in_HSE06_MHz": 48.4, "axial_b_MHz": {"HSE06": -57.5, "DD-PBE0": -66.2, "r²SCAN": -45.0, "PBEsol": -35.2}, "principal_values_in_HSE06_MHz": [-155, 17.6, 17.5], "axis_of_b_in_HSE06": "-0.54 0.38 0.75", "quadrupole_coupling_eQVzz/h_MHz": {"HSE06": -6.23, "DD-PBE0": -7.32, "r²SCAN": -4.65, "PBEsol": -3.6}, "η_in_HSE06": 0.44}, {"nucleus": "¹⁷O", "count": 1, "place_Å": "-0.78 1.58 0.78", "from_the_nearest_atom_with_the_most_spin_Å": 3.94, "neighbours": "3 Al at 1.85 to 1.96 Å and 1 Zn at 1.92 Å", "spin_on_each_atom": {"HSE06": 0.172, "DD-PBE0": 0.157, "r²SCAN": 0.172, "PBEsol": 0.143}, "spin_in_its_sphere_in_HSE06": {"s": 0.005, "p": 0.151}, "isotropic_a_MHz": {"HSE06": -26.7, "DD-PBE0": -27.8, "r²SCAN": -34.6, "PBEsol": -16.0}, "core's_part_of_a_in_HSE06_MHz": 24.4, "axial_b_MHz": {"HSE06": -29.3, "DD-PBE0": -27.1, "r²SCAN": -29.2, "PBEsol": -23.3}, "principal_values_in_HSE06_MHz": [-85.2, 2.61, 2.5], "axis_of_b_in_HSE06": "-0.40 0.90 0.14", "quadrupole_coupling_eQVzz/h_MHz": {"HSE06": -4.23, "DD-PBE0": -3.95, "r²SCAN": -4.19, "PBEsol": -3.63}, "η_in_HSE06": 0.7}, {"nucleus": "¹⁷O", "count": 1, "place_Å": "-1.50 -0.02 -1.48", "from_the_nearest_atom_with_the_most_spin_Å": 2.6, "neighbours": "3 Al at 1.85 to 1.94 Å and 1 Zn at 2.11 Å", "spin_on_each_atom": {"HSE06": 0.091, "DD-PBE0": 0.087, "r²SCAN": 0.088, "PBEsol": 0.095}, "spin_in_its_sphere_in_HSE06": {"s": 0.002, "p": 0.081}, "isotropic_a_MHz": {"HSE06": -11.7, "DD-PBE0": -13.3, "r²SCAN": -13.5, "PBEsol": -7.86}, "core's_part_of_a_in_HSE06_MHz": 13.0, "axial_b_MHz": {"HSE06": -15.9, "DD-PBE0": -15.4, "r²SCAN": -15.0, "PBEsol": -15.1}, "principal_values_in_HSE06_MHz": [-43.4, 4.23, 4.15], "axis_of_b_in_HSE06": "0.76 0.13 0.64", "quadrupole_coupling_eQVzz/h_MHz": {"HSE06": 2.78, "DD-PBE0": 2.89, "r²SCAN": 2.47, "PBEsol": 2.34}, "η_in_HSE06": 0.39}, {"nucleus": "¹⁷O", "count": 1, "place_Å": "1.77 -0.12 0.79", "from_the_nearest_atom_with_the_most_spin_Å": 2.71, "neighbours": "3 Al at 1.83 to 1.92 Å and 1 Zn at 1.94 Å", "spin_on_each_atom": {"HSE06": 0.064, "DD-PBE0": 0.063, "r²SCAN": 0.061, "PBEsol": 0.066}, "spin_in_its_sphere_in_HSE06": {"s": 0.002, "p": 0.058}, "isotropic_a_MHz": {"HSE06": -9.04, "DD-PBE0": -10.5, "r²SCAN": -9.69, "PBEsol": -6.16}, "core's_part_of_a_in_HSE06_MHz": 9.26, "axial_b_MHz": {"HSE06": -11.5, "DD-PBE0": -11.4, "r²SCAN": -10.6, "PBEsol": -10.9}, "principal_values_in_HSE06_MHz": [-32.0, 2.48, 2.41], "axis_of_b_in_HSE06": "0.96 -0.06 0.27", "quadrupole_coupling_eQVzz/h_MHz": {"HSE06": 2.69, "DD-PBE0": 2.72, "r²SCAN": 2.49, "PBEsol": 2.47}, "η_in_HSE06": 0.79}, {"nucleus": "¹⁷O", "count": 1, "place_Å": "1.45 -2.73 -3.55", "from_the_nearest_atom_with_the_most_spin_Å": 2.65, "neighbours": "4 Al at 1.86 to 1.99 Å", "spin_on_each_atom": {"HSE06": 0.041, "DD-PBE0": 0.04, "r²SCAN": 0.044, "PBEsol": 0.042}, "spin_in_its_sphere_in_HSE06": {"s": 0.001, "p": 0.036}, "isotropic_a_MHz": {"HSE06": -5.03, "DD-PBE0": -5.75, "r²SCAN": -6.74, "PBEsol": -2.9}, "core's_part_of_a_in_HSE06_MHz": 5.96, "axial_b_MHz": {"HSE06": -7.25, "DD-PBE0": -7.31, "r²SCAN": -7.54, "PBEsol": -6.72}, "principal_values_in_HSE06_MHz": [-19.5, 2.24, 2.21], "axis_of_b_in_HSE06": "-0.17 0.56 0.81", "quadrupole_coupling_eQVzz/h_MHz": {"HSE06": 1.72, "DD-PBE0": 1.69, "r²SCAN": 1.62, "PBEsol": 1.67}, "η_in_HSE06": 0.71}, {"nucleus": "¹⁷O", "count": 1, "place_Å": "0.73 1.32 -1.49", "from_the_nearest_atom_with_the_most_spin_Å": 2.6, "neighbours": "3 Al at 1.83 to 1.94 Å and 1 Zn at 2.12 Å", "spin_on_each_atom": {"HSE06": 0.037, "DD-PBE0": 0.034, "r²SCAN": 0.042, "PBEsol": 0.061}, "spin_in_its_sphere_in_HSE06": {"p": 0.033}, "isotropic_a_MHz": {"HSE06": -0.66, "DD-PBE0": -0.88, "r²SCAN": -2.66, "PBEsol": -2.87}, "core's_part_of_a_in_HSE06_MHz": 5.36, "axial_b_MHz": {"HSE06": -6.78, "DD-PBE0": -6.46, "r²SCAN": -7.3, "PBEsol": -9.44}, "principal_values_in_HSE06_MHz": [-14.2, 6.25, 5.98], "axis_of_b_in_HSE06": "0.12 -0.58 0.80", "quadrupole_coupling_eQVzz/h_MHz": {"HSE06": 1.77, "DD-PBE0": 1.84, "r²SCAN": 1.54, "PBEsol": 1.54}, "η_in_HSE06": 0.8}, {"nucleus": "²⁷Al", "count": 1, "place_Å": "2.42 -1.36 -0.53", "from_the_nearest_atom_with_the_most_spin_Å": 1.89, "neighbours": "6 O at 1.85 to 1.96 Å", "spin_on_each_atom": {"HSE06": -0.003, "DD-PBE0": -0.004, "r²SCAN": -0.003, "PBEsol": -0.001}, "spin_in_its_sphere_in_HSE06": {"s": -0.001, "p": -0.002, "d": -0.001}, "isotropic_a_MHz": {"HSE06": -11.4, "DD-PBE0": -12.8, "r²SCAN": -9.49, "PBEsol": -7.61}, "axial_b_MHz": {"HSE06": 0.48, "DD-PBE0": 0.55, "r²SCAN": 0.33, "PBEsol": 0.31}, "principal_values_in_HSE06_MHz": [-12.2, -11.5, -10.4], "quadrupole_coupling_eQVzz/h_MHz": {"HSE06": -2.11, "DD-PBE0": -2.28, "r²SCAN": -1.83, "PBEsol": -1.72}, "η_in_HSE06": 0.93}], "agreement_between_methods": {"about": "Each is against HSE06. The overlap is 1 − Σ|s − s′|/Σ(|s| + |s′|) over all atoms, and is 1 where their spins are the same. The counts and the mean are over the shells above that have a principal value of 5 MHz or more in HSE06, and the mean is of the changes' sizes, in the principal value whose axis lies nearest to that of HSE06's largest.", "DD-PBE0": {"overlap_of_the_atoms'_spins": 0.95, "shells_with_the_same_sign_of_a": "8 of 8", "same_strongest_shell": true, "mean_change_in_the_largest_principal_value_percent": 6}, "r²SCAN": {"overlap_of_the_atoms'_spins": 0.92, "shells_with_the_same_sign_of_a": "8 of 8", "same_strongest_shell": true, "mean_change_in_the_largest_principal_value_percent": 12}, "PBEsol": {"overlap_of_the_atoms'_spins": 0.85, "shells_with_the_same_sign_of_a": "8 of 8", "same_strongest_shell": true, "mean_change_in_the_largest_principal_value_percent": 30}}, "host_crystal": {"space_group": "R-3c", "primitive_cell_Å": ["-4.7596 0.0000 0.0000", "2.3798 -4.1219 0.0000", "-2.3798 1.3740 4.3321"], "supercell_matrix": [[-2, -3, -1], [0, 2, -1], [3, 0, -1]], "nearest_image_Å": 12.7}, "run_times": ["a rough start in PBEsol or PBEsol+U, an HSE06 relaxation, and the couplings in HSE06 and then in the three other methods, in VASP (190 atoms): 3,047 s on 16 vCPUs (AMD EPYC)."]}